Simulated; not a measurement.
{"formula": "BaAl(BO3)F2", "space_group": "P6_3/m", "property": "large polarons", "method": {"name": "r²SCAN, by Fröhlich's model and Feynman's solution of it, from the band masses, the Born charges and the vibrations at Γ", "program": "dft", "known_error": "In our tests on six simple semiconductors and halides, the electrons' coupling lay within 20% of the value that follows from measurements in five (listed by Devreese, arXiv:cond-mat/0004497) and was half of it in CuCl (whose measured phonon we took from memory), and holes, edges of d or f bands and compounds of Pb, Bi or Po weren't tested."}, "notes": ["Masses are in electron masses, at the polar phonons' energy from each band edge, and α is the Fröhlich coupling. The model leaves out short-range forces, which can trap a carrier whatever its α.", "The remaining notes are on the crystal's structure and ground state.", "The gap in r²SCAN is typically 20 to 30% too narrow, by our tests."], "caution": "Some of these results are doubtful; see the notes after them.", "structure": {"cell": {"a": 4.887, "c": 9.372}, "sites": [["Ba", "2b", 0, 0, 0], ["Al", "2c", "1/3", "2/3", 0.25], ["B", "2d", "2/3", "1/3", 0.25], ["O", "6h", 0.3829, 0.0555, 0.25], ["F", "4f", "1/3", "2/3", 0.0538]], "relaxed_in": "r²SCAN", "starting_structure": "a calculated one from the Materials Project"}, "values": {"electron_frohlich_coupling": 3.19, "electron_polaron_binding_meV": 164, "electron_polaron_mass_m_e": 0.9, "hole_frohlich_coupling": 12.9, "hole_polaron_binding_meV": null, "hole_polaron_mass_m_e": null, "mean_longitudinal_polar_phonon_meV": 49}, "ground_state": {"method": "r²SCAN", "program": "dft", "energy_above_hull_meV_per_atom": 0, "magnetic_order": "none"}, "notes_on_the_results": {"notes": ["ε∞ is 2.67 and ε₀ is 8.99, and 1/ε∞ − 1/ε₀, as a mean over directions, is 0.264. The longitudinal polar modes that screen most lie between 21 and 168 meV. One mean stands for them only roughly.", "Electrons, at Γ: the conductivity mass is 0.46, and α uses ⟨√m⟩² = 0.46. Summed over the polar modes, α is 3.19, and with a mean phonon of 49 meV the length √(ħ/2mω) is 13.0 Å. The polaron is bound by 164 meV, and its mass is 0.90.", "Holes, at H: the conductivity mass is 6.0, and α uses ⟨√m⟩² = 7.3, over 2 bands. Summed over the polar modes, α is 12.90, and with a mean phonon of 49 meV the length √(ħ/2mω) is 3.3 Å. The polaron is bound by 995 meV, and its mass is 8100. With the band's anisotropy, the coupling is taken to add to the polaron's mass as α = 16.88 would in a round band. The bands' mixing, which is left out, would make the polaron heavier. By direction and band, the masses run from about 3.2 to 200 or more, so one mass stands for them only roughly. The polaron's binding and mass count as no value, since so strongly coupled a carrier may well trap itself and hop, which a large polaron's model doesn't describe."]}, "run_times": {"this_property": ["r²SCAN DFPT Γ-point phonons, permittivity and Born charges with their ground state (16 atoms, 75 k-points, further k-points of its own for the field's response): 21 s on 16 vCPUs (AMD EPYC).", "r²SCAN single point with band energies, 2 runs (16 atoms, 75 k-points): 7 s (bands at 1 k-point) and 22 s (bands at 49 k-points) on 4 vCPUs (AMD EPYC).", "r²SCAN single point with band energies (16 atoms, 75 k-points, bands at 71 k-points): 8 s on 16 vCPUs (AMD EPYC).", "Together these used 9.7 vCPU-minutes."]}}